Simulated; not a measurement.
{"material": "Hf2CuGe4", "space_group": "Cmcm (63)", "method": "Plane-wave PAW DFT in our DFT code, on a perfect, fully ordered crystal, which may really be disordered, or stable only at another pressure or temperature. The main method, r²SCAN, relaxed it at 0 K within its space group, and searched its primitive cell for a lower electronic or magnetic state. Its Fermi surface is in r²SCAN, PBEsol, LAK (the meta-GGA of Lebeda, Aschebrock and Kümmel), HSE06 and r²SCAN with spin–orbit coupling, all from that structure and any moments, with no further search. Spin–orbit coupling is left out unless it's named. The interpolated bands were cut into sheets at a row of energies, for a thermal mean at 295 K, and Chambers's formula was summed over the electrons' semiclassical orbits on them, without magnetic breakdown. Except in any section on phonons, the scattering isn't calculated. Every state is assumed to have either the same mean free path λ or the same relaxation time, whose size then cancels from the weak-field Hall coefficient. In r²SCAN, PBEsol, LAK, HSE06 and r²SCAN with spin–orbit coupling the sheets are the program's coarser ones, since the run with the usual ones failed. The Hall tensors for assumed scattering in r²SCAN, PBEsol, LAK, HSE06 and r²SCAN with spin–orbit coupling, at 295 K, and any bands' parts of them, come instead from further runs, in which our own code summed the weak-field limit of Chambers's formula over the sheets' triangles, with no orbits. Those sheets were cut at the usual accuracy, though in r²SCAN, PBEsol, LAK, HSE06 and r²SCAN with spin–orbit coupling without the program's optional refinement.", "definitions": "The Hall tensor R is that of E = (R B) × J, and is negative for electrons. Its mean is a third of its trace. The Hall density is 1/|eR|, from that mean, and counts the carriers only for a single round pocket. ρλ is the resistivity times an equal path, and its mean is that of the mean conductivity. The Hall mobility is the size of the mean R over the mean resistivity, so in an anisotropic metal it mixes directions. It's left out where the anisotropy is extreme, or puts it above the mobility for every choice of axes. The ballistic conductance is per area of the named plane. x lies along a, y in the plane of a and b, and z at right angles to both.", "tests": "Our tests, as shares of a Hall tensor's largest component (or of 0.5e-10 m³/C, if that is more), for assumed scattering: in the main method, finer meshes and sheets moved about 4,000 metals' tensors at 0 K by a median 0.3%, about one in 100 by over 10%, and the worst by 56%. Our own sum over the triangles stands in for the orbits where the usual sheets failed, where ρλ differs over tenfold between directions, or where the tensors at 0 and 295 K lie very far apart. In PBEsol, VASP with BoltzTraP2 repeated 131 cells of up to 8 atoms within a median 2.5% for equal paths and 5% for equal times, though a tenth were over about 20% off, and the worst 73%. The finer settings moved the mean transverse magnetoresistance at 100 T nm by a median 0.3% of itself and up to 20%, where it's over 0.001%. HSE06's k-mesh is twice as coarse as the others', and neither it nor the phonons' meshes were tested.", "lab_check": "Our Hall coefficients missed their lab check, which was fixed beforehand for equal paths. In 15 nonmagnetic compounds at room temperature, two of them silicides and none an aluminide, the main method's differed from the measured ones by a median 59%, with one sign wrong, and 5 of 14 elements' signs were wrong too. For equal times the compounds' differed by 57%, with no sign wrong. With the phonons' own scattering they differed by 39%, with no sign wrong, in the 14 that gave a value. Most of the measurements are of films or were read off figures, and three doubtful ones were left out. Other studies of three of our worst misses, which we looked for only afterwards, differ from those used by up to tenfold and lie nearer to ours, so these figures may overstate our errors up to twofold.", "doubts": ["Some of these results are doubtful; see the notes after them."], "with_the_phonons'_scattering": "Its phonons weren't calculated, so its stability is unchecked too.", "Hall_coefficient_at_295_K_for_assumed_scattering_1e-10_m3_C": {"r²SCAN": {"equal_mean_free_paths": {"field along a": 12.3, "field along b": 2.09, "field along c": 11.5, "mean": 8.63}, "equal_relaxation_times": {"field along a": 10.3, "field along b": -0.777, "field along c": 8.24, "mean": 5.91}}, "PBEsol": {"equal_mean_free_paths": {"field along a": 11.8, "field along b": 2.27, "field along c": 10.5, "mean": 8.19}, "equal_relaxation_times": {"field along a": 9.38, "field along b": -0.273, "field along c": 6.91, "mean": 5.34}}, "LAK": {"equal_mean_free_paths": {"field along a": 12.3, "field along b": 2.08, "field along c": 11.8, "mean": 8.76}, "equal_relaxation_times": {"field along a": 10.0, "field along b": -0.834, "field along c": 8.4, "mean": 5.86}}, "HSE06": {"equal_mean_free_paths": {"field along a": 11.3, "field along b": 2.24, "field along c": 11.0, "mean": 8.19}, "equal_relaxation_times": {"field along a": 9.45, "field along b": -0.166, "field along c": 7.36, "mean": 5.55}}, "r²SCAN with spin–orbit coupling": {"equal_mean_free_paths": {"field along a": 10.8, "field along b": 1.9, "field along c": 12.5, "mean": 8.41}, "equal_relaxation_times": {"field along a": 9.69, "field along b": -1.16, "field along c": 8.76, "mean": 5.76}}}, "its_mean_for_equal_paths": {"sign": "All 5 methods with a value have it positive, though they share that assumption.", "range_across_methods_1e-10_m3_C": 0.57, "as_percent_of_their_mean_size": 6.8}, "from_that_mean": {"r²SCAN": {"sign": "as of holes", "Hall_density_1e22_per_cm3": 0.723, "Hall_density_per_atom": 0.122, "Hall_mobility_for_each_nm_of_path_cm2_V_s": 3.85}, "PBEsol": {"sign": "as of holes", "Hall_density_1e22_per_cm3": 0.762, "Hall_density_per_atom": 0.128, "Hall_mobility_for_each_nm_of_path_cm2_V_s": 3.61}, "LAK": {"sign": "as of holes", "Hall_density_1e22_per_cm3": 0.713, "Hall_density_per_atom": 0.12, "Hall_mobility_for_each_nm_of_path_cm2_V_s": 3.87}, "HSE06": {"sign": "as of holes", "Hall_density_1e22_per_cm3": 0.762, "Hall_density_per_atom": 0.128, "Hall_mobility_for_each_nm_of_path_cm2_V_s": 3.67}, "r²SCAN with spin–orbit coupling": {"sign": "as of holes", "Hall_density_1e22_per_cm3": 0.742, "Hall_density_per_atom": 0.125, "Hall_mobility_for_each_nm_of_path_cm2_V_s": 3.53}}, "by_band_in_r²SCAN_for_equal_paths": {"about": "The bands near the Fermi level, upwards in energy, but for those with next to no part. Two that a screw axis sticks together on a face of the zone count as one.", "bands": [{"percent_of_the_conductivity": 21.6, "part_of_the_mean_Hall_coefficient_1e-10_m3_C": 4.67}, {"percent_of_the_conductivity": 78.4, "part_of_the_mean_Hall_coefficient_1e-10_m3_C": 3.96}]}, "magnetoresistance": {"about": "The rise of the resistivity in a field, in % and to no finer than 0.001, for equal paths. It depends only on the field times the path. A mean is over fields and currents along x, y and z. These values have no lab check.", "transverse_mean": {"r²SCAN": {"100 T nm": 3.9, "1000 T nm": 84.0}, "PBEsol": {"100 T nm": 4.2, "1000 T nm": 90.0}, "LAK": {"100 T nm": 3.9, "1000 T nm": 86.0}, "HSE06": {"100 T nm": 3.9, "1000 T nm": 84.0}, "r²SCAN with spin–orbit coupling": {"100 T nm": 3.3, "1000 T nm": 82.0}}, "longitudinal_mean": {"r²SCAN": {"100 T nm": 2.0, "1000 T nm": 24.0}, "PBEsol": {"100 T nm": 2.1, "1000 T nm": 26.0}, "LAK": {"100 T nm": 2.0, "1000 T nm": 25.0}, "HSE06": {"100 T nm": 2.1, "1000 T nm": 25.0}, "r²SCAN with spin–orbit coupling": {"100 T nm": 1.6, "1000 T nm": 22.0}}, "in_r²SCAN_at_100_T_nm": {"field along x": {"current along x": 1.8, "current along y": 5.3, "current along z": 2.0}, "field along y": {"current along x": 3.6, "current along y": 2.5, "current along z": 4.1}, "field along z": {"current along x": 2.6, "current along y": 5.9, "current along z": 1.6}}}, "Fermi_surface": {"r²SCAN": {"rho_lambda_1e-16_ohm_m2": {"along a": 16.7, "along b": 46.7, "along c": 19.1, "mean": 22.4}, "mean_speed_1e5_m_s": 6.33, "ballistic_conductance_1e15_S_m2": {"(001)": 0.377, "(100)": 0.41, "(010)": 0.189, "(110)": 0.409, "(101)": 0.363, "(011)": 0.376, "(111)": 0.362}}, "PBEsol": {"rho_lambda_1e-16_ohm_m2": {"along a": 17.1, "along b": 46.4, "along c": 19.2, "mean": 22.7}, "mean_speed_1e5_m_s": 5.96, "ballistic_conductance_1e15_S_m2": {"(001)": 0.375, "(100)": 0.403, "(010)": 0.19, "(110)": 0.401, "(101)": 0.357, "(011)": 0.374, "(111)": 0.357}}, "LAK": {"rho_lambda_1e-16_ohm_m2": {"along a": 16.7, "along b": 46.4, "along c": 19.6, "mean": 22.6}, "mean_speed_1e5_m_s": 6.47, "ballistic_conductance_1e15_S_m2": {"(001)": 0.371, "(100)": 0.41, "(010)": 0.19, "(110)": 0.408, "(101)": 0.358, "(011)": 0.37, "(111)": 0.358}}, "HSE06": {"rho_lambda_1e-16_ohm_m2": {"along a": 16.4, "along b": 47.4, "along c": 19.1, "mean": 22.3}, "mean_speed_1e5_m_s": 7.37, "ballistic_conductance_1e15_S_m2": {"(001)": 0.379, "(100)": 0.417, "(010)": 0.188, "(110)": 0.416, "(101)": 0.364, "(011)": 0.378, "(111)": 0.364}}, "r²SCAN with spin–orbit coupling": {"rho_lambda_1e-16_ohm_m2": {"along a": 17.5, "along b": 50.0, "along c": 20.4, "mean": 23.8}, "mean_speed_1e5_m_s": 6.04, "ballistic_conductance_1e15_S_m2": {"(001)": 0.354, "(100)": 0.389, "(010)": 0.177, "(110)": 0.387, "(101)": 0.342, "(011)": 0.354, "(111)": 0.342}}}, "at_0_K": {"Hall_coefficient_1e-10_m3_C": {"r²SCAN": {"equal_mean_free_paths": {"field along a": 12.9, "field along b": 2.71, "field along c": 11.3, "mean": 8.98}, "equal_relaxation_times": {"field along a": 10.4, "field along b": -0.885, "field along c": 7.81, "mean": 5.79}}}, "largest_change_of_a_component_with_finer_meshes_and_sheets_in_r²SCAN": {"equal_mean_free_paths": {"1e-10_m3_C": 0.077, "percent_of_the_largest_component": 0.6}, "equal_relaxation_times": {"1e-10_m3_C": 0.038, "percent_of_the_largest_component": 0.4}}}, "copper_calculated_likewise": {"Hall_coefficient_at_295_K_1e-10_m3_C": {"with_the_phonons'_scattering": {"r²SCAN": -0.399, "PBEsol": -0.389, "RPBE": -0.477}, "equal_mean_free_paths": {"r²SCAN": -0.357, "PBEsol": -0.358, "LAK": -0.35, "HSE06": -0.375}, "equal_relaxation_times": {"r²SCAN": -0.452, "PBEsol": -0.453, "LAK": -0.444, "HSE06": -0.472}}, "transverse_magnetoresistance_at_100_T_nm_percent": {"r²SCAN": 0.027, "PBEsol": 0.027, "LAK": 0.027, "HSE06": 0.028}}, "structure_in_r²SCAN": {"conventional_cell": {"lengths_A": [3.7719, 33.2472, 3.7546], "angles_deg": [90.0, 90.0, 90.0]}, "primitive_vectors_A": [[1.886, -16.6236, 0.0], [1.886, 16.6236, 0.0], [0.0, 0.0, 3.7546]], "fractional_sites": [["Hf", 0.952, 0.048, 0.25], ["Hf", 0.048, 0.952, 0.75], ["Hf", 0.6778, 0.3222, 0.25], ["Hf", 0.3222, 0.6778, 0.75], ["Cu", 0.2501, 0.7499, 0.25], ["Cu", 0.7499, 0.2501, 0.75], ["Ge", 0.7975, 0.2025, 0.25], ["Ge", 0.2025, 0.7975, 0.75], ["Ge", 0.5269, 0.4731, 0.25], ["Ge", 0.4731, 0.5269, 0.75], ["Ge", 0.3868, 0.6132, 0.25], ["Ge", 0.6132, 0.3868, 0.75], ["Ge", 0.1134, 0.8866, 0.25], ["Ge", 0.8866, 0.1134, 0.75]]}, "notes_on_the_results": {"doubts": ["In HSE06 the program warned of a possible lower state, with a gap or unpaired spins, though true metals can get that warning too. None was searched for.", "For a field along at least one axis, the Hall coefficient's sign depends on the scattering.", "In r²SCAN its ρλ differs 2.8-fold between directions, so a polycrystal's Hall coefficient can lie far from this mean."]}, "run_times": ["relaxation of the crystal in our DFT code, with no result as it ran out of memory: 431 s on 32 vCPUs (AMD EPYC).", "r²SCAN relaxation of the crystal, with a search for lower electronic states, in our DFT code (14 atoms): 92 s on one H100.", "r²SCAN Fermi sheets at 295 K, with their orbits in a magnetic field, in our DFT code, in which at least one calculation stopped for want of memory: 352 s on 16 vCPUs (AMD EPYC).", "r²SCAN Fermi sheets at 295 K, with their orbits in a magnetic field, in our DFT code (14 atoms): 269 s on 16 vCPUs (Intel Xeon).", "r²SCAN Fermi sheets at 0 K, with their orbits in a magnetic field, in our DFT code, 2 runs (14 atoms): 367 to 389 s each on 16 vCPUs (Intel Xeon).", "PBEsol Fermi sheets at 295 K, with their orbits in a magnetic field, in our DFT code, in which at least one calculation stopped for want of memory: 350 s on 16 vCPUs (AMD EPYC).", "PBEsol Fermi sheets at 295 K, with their orbits in a magnetic field, in our DFT code (14 atoms): 107 s on 16 vCPUs (AMD EPYC 9R45).", "LAK Fermi sheets at 295 K, with their orbits in a magnetic field, in our DFT code, in which at least one calculation stopped for want of memory: 631 s on 16 vCPUs (Intel Xeon).", "LAK Fermi sheets at 295 K, with their orbits in a magnetic field, in our DFT code (14 atoms): 274 s on 16 vCPUs (Intel Xeon).", "HSE06 Fermi sheets at 295 K, with their orbits in a magnetic field, in our DFT code, in which at least one calculation stopped for want of memory: 634 s on 16 vCPUs (AMD EPYC).", "HSE06 Fermi sheets at 295 K, with their orbits in a magnetic field, in our DFT code (14 atoms): 568 s on 16 vCPUs (AMD EPYC 9755).", "r²SCAN with spin–orbit coupling Fermi sheets at 295 K, with their orbits in a magnetic field, in our DFT code, in which at least one calculation stopped for want of memory, 2 runs: 341 to 681 s each on 16 vCPUs (AMD EPYC, Intel Xeon).", "r²SCAN with spin–orbit coupling Fermi sheets at 295 K, with their orbits in a magnetic field, in our DFT code (14 atoms): 264 s on 32 vCPUs (AMD EPYC).", "r²SCAN Fermi sheets at 295 K, for the sum over their triangles, in our DFT code (14 atoms): 123 s on 16 vCPUs (AMD EPYC).", "PBEsol Fermi sheets at 295 K, for the sum over their triangles, in our DFT code (14 atoms): 101 s on 16 vCPUs (AMD EPYC).", "LAK Fermi sheets at 295 K, for the sum over their triangles, in our DFT code (14 atoms): 136 s on 16 vCPUs (AMD EPYC).", "HSE06 Fermi sheets at 295 K, for the sum over their triangles, in our DFT code (14 atoms): 1,187 s on 16 vCPUs (Intel Xeon).", "r²SCAN with spin–orbit coupling Fermi sheets at 295 K, for the sum over their triangles, in our DFT code, in which at least one calculation stopped for want of memory: 664 s on 16 vCPUs (Intel Xeon).", "r²SCAN with spin–orbit coupling Fermi sheets at 295 K, for the sum over their triangles, in our DFT code (14 atoms): 685 s on 32 vCPUs (Intel Xeon)."]}